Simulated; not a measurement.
{"formula": "Li4DyHo3S8", "space_group": "R-3m", "property": "effective masses", "method": {"name": "r²SCAN without spin–orbit coupling or phonons, as the bare bands' conductivity masses, averaged over each edge's carriers at 300 K", "program": "Our DFT code and BoltzTraP2 26.3.1", "known_error": "We have no test with 4f electrons in the core, and in our tests against HSE06 with spin–orbit coupling, r²SCAN's mean masses were 8% off for the electrons of 12 semiconductors and 13% off for the holes of nine, which were mostly too light."}, "notes": ["A carrier's mass is the harmonic mean over directions.", "The distance to the next band is the least at one k-point, among the states within 0.1 eV of the edge.", "Real 4f levels, which are left out, can lie within the gap, and then take the place of a band edge.", "The calculated cell is nearly 4 copies of a smaller one. That folds the bands, so the next band can be the same one, brought from another wavevector.", "The remaining notes are on the crystal's structure and ground state.", "Dy and Ho are calculated as trivalent, with their 4f electrons held in the core, so those moments and levels are left out. Their PAW files are pslibrary's, regenerated with an added f projector that was set by agreement with VASP.", "The gap in r²SCAN is usually too narrow, but the 4f levels that are left out, above all Pr's and Tb's, can really lie inside a wide gap, and make the real one narrower still."], "values": {"electron_mass_mₑ": 0.49, "electron_masses_by_direction_mₑ": {"in the ab plane": 0.46, "along c": 0.57}, "electron_density_of_states_mass_mₑ": 1.1, "effective_density_of_conduction_states_at_300_K_per_cm3": 3e+19, "distance_to_the_next_conduction_band_eV": 0.0, "hole_mass_mₑ": 0.96, "hole_masses_by_direction_mₑ": {"in the ab plane": 2.2, "along c": 0.45}, "hole_density_of_states_mass_mₑ": 2.8, "effective_density_of_valence_states_at_300_K_per_cm3": 1.1e+20, "distance_to_the_next_valence_band_eV": 0.05}, "structure": {"cell": {"a": 7.776, "c": 18.494}, "sites": [["Li", "3a", 0, 0, 0], ["Li", "9e", 0.5, 0, 0], ["Dy", "3b", 0, 0, 0.5], ["Ho", "9d", 0.5, 0, 0.5], ["S", "6c", 0, 0, 0.2495], ["S", "18h", 0.1661, 0.8339, 0.0837]], "relaxed_in": "r²SCAN", "starting_structure": "a calculated one from the Alexandria database"}, "ground_state": {"method": "r²SCAN", "program": "our DFT code", "energy_above_hull_meV_per_atom": 0, "magnetic_order_without_4f_moments": "none"}, "notes_on_the_results": {"notes": ["Two bands meet at the conduction bottom, to within 5 meV."]}, "run_times": {"this_property": ["Our DFT code, r²SCAN single point with band energies, 2 runs (16 atoms, 3×3×3 k-mesh): 11 s (bands at 1 k-point) and 12 s (bands at 31 k-points) on 4 vCPUs (Intel Xeon).", "Our DFT code, r²SCAN single point with band energies, 4 runs (16 atoms, 3×3×3 k-mesh): from 10 s (bands at 126 k-points) to 19 s (bands at 320 k-points) on 16 vCPUs (Intel Xeon), summing to 59 s.", "BoltzTraP2, band interpolation and Boltzmann transport (16 atoms, 6 bands, 244 irreducible k-points): 5 s on 4 vCPUs (Intel Xeon).", "Together these used 18 vCPU-minutes."]}}